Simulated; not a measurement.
{"formula": "Ca2Ni2O5", "space_group": "Pbam", "property": "Bader charges", "method": {"name": "r²SCAN+U (U = 2.4 eV on Ni), with Bader's analysis of the density", "program": "our DFT code", "known_error": "In our tests on over 100 crystals, our DFT code's and VASP's mean charges of an element differed by 0.01 e in the median, and by about 0.3 e at most, in perchlorates, where our DFT code's match a calculation with all the electrons."}, "notes": ["A Bader charge is not an oxidation state: in a salt it's usually smaller, and in an alloy it also counts how the atoms share the space.", "Our own script averages the atoms' charges, and gives any maximum of the density on a bond between two like atoms of a non-metal or metalloid to those atoms.", "Electrons between the atoms, as in an electride, count as an atom's unless the density has a maximum there.", "The remaining notes are on the crystal's structure and ground state.", "r²SCAN+U can choose the wrong magnetic order, or give one to a crystal that really has none."], "caution": "The crystal's structure or ground state is in some doubt; see the notes after the results.", "structure": {"cell": {"a": 5.311, "b": 10.048, "c": 3.756}, "sites": [["Ca", "4g", 0.1936, 0.1308, 0], ["Ni", "4h", 0.2313, 0.3737, 0.5], ["O", "2b", 0, 0, 0.5], ["O", "4g", 0.2123, 0.3955, 0], ["O", "4h", 0.0777, 0.711, 0.5]], "relaxed_in": "r²SCAN+U (U = 2.4 eV on Ni)", "starting_structure": "a calculated one from the Materials Project"}, "values": {"mean_charges_e": {"Ca": 1.6, "Ni": 1.39, "O": -1.2}, "mean_basin_volumes_Å3": {"Ca": 11.2, "Ni": 8.5, "O": 12.1}}, "ground_state": {"method": "r²SCAN+U", "program": "our DFT code", "energy_above_hull_meV_per_atom": 98, "magnetic_order": "ferromagnetic"}, "notes_on_the_results": {"notes": ["The remaining notes are on the crystal's structure and ground state.", "The crystal comes out as a metal with its U, which suits insulators: a U favours moments, and an order of charges or orbitals that would open a gap can be missed."]}, "run_times": {"this_property": ["Our DFT code, r²SCAN+U single point with Bader charges (18 atoms, 440 k-points, spin-polarised): 49 s on 16 vCPUs (AMD EPYC)."]}}